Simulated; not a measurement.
{"formula": "La2MnSi2", "space_group": "C2/m", "property": "electric field gradients and quadrupole couplings", "method": {"name": "r²SCAN", "program": "dft", "known_error": "In our tests on 74 crystals, none a known magnet or with a U, 83 quadrupole couplings lay typically 10% from the measured ones, but small ones can be far off, and in four salts with nearly degenerate d orbitals Fe's Mössbauer splittings were mostly 1.6 to 3 times too large."}, "notes": ["The gradients are for atoms at rest. Vzz is the tensor's principal value of largest size. A coupling is the size of eQVzz/h, for the isotope's tabulated quadrupole moment Q (Stone, IAEA, INDC(NDS)-0833, 2021). A site's number counts its element's sites in the structure's order.", "The gradients are those of the magnetic state, whose order, uneven filling of the orbitals or slight distortion can give a site a gradient or an asymmetry that the structure's symmetry forbids. Where it makes a site's atoms differ, the largest is given. An NQR line leaves out the hyperfine field of that order, which would split it.", "The remaining notes are on the crystal's structure and ground state.", "r²SCAN can give a metal moments that are too large, or that the real one lacks, and can choose the wrong order."], "caution": "Some of these results are doubtful; see the notes after them.", "values": {"sites": {"La1": {"Vzz_1e21_V_per_m2": 4.46, "asymmetry": 0.63, "isotope": "139La", "quadrupole_coupling_size_MHz": 22.2, "highest_NQR_line_MHz": 4.56}, "La2": {"Vzz_1e21_V_per_m2": 6.53, "asymmetry": 0.76, "isotope": "139La", "quadrupole_coupling_size_MHz": 32.5, "highest_NQR_line_MHz": 6.54}, "Mn": {"Vzz_1e21_V_per_m2": 1.13, "asymmetry": 0.28, "Vzz_axis": "at 79° to its shortest bond (to Si)", "isotope": "55Mn", "quadrupole_coupling_size_MHz": 9.05, "highest_NQR_line_MHz": 2.67}, "Si1": {"Vzz_1e21_V_per_m2": 3.48, "asymmetry": 0.01}, "Si2": {"Vzz_1e21_V_per_m2": 2.68, "asymmetry": 0.81}}}, "structure": {"cell": {"a": 11.655, "b": 4.395, "c": 10.523, "beta": 117.61}, "sites": [["La", "4i", 0.0015, 0, 0.1712], ["La", "4i", 0.1874, 0, 0.6006], ["Mn", "4i", 0.2786, 0, 0.1328], ["Si", "4i", 0.3438, 0, 0.9291], ["Si", "4i", 0.5025, 0, 0.385]], "relaxed_in": "r²SCAN", "starting_structure": "a calculated one from the Alexandria database"}, "ground_state": {"method": "r²SCAN", "program": "dft", "energy_above_hull_meV_per_atom": 9, "magnetic_order": "antiferromagnetic"}, "notes_on_the_results": {"notes": ["By Löwdin's projections, Mn's d orbitals hold 5.50 electrons, and dxy + dx²−y² − (dxz + dyz)/2 − dz² is +0.01, with z along the axis of Vzz. These counts move charge from anions to cations, so they compare only between sites with like neighbours, and to about 0.03 electron. A positive imbalance makes Vzz more positive, but uneven p orbitals, which aren't counted, often outweigh it.", "At La1, La2, Si1 and Si2, a coarser mesh of k-points may change the gradient by up to a quarter, or by 0.04 × 10²¹ V/m² where it is small.", "Where the asymmetry is near 1, Vzz's sign and axis say little."]}, "run_times": {"this_property": ["r²SCAN single point with electric field gradients, 2 runs (10 atoms, spin-polarised): 71 s (864 k-points) and 5.1 min (1,760 k-points) on 16 vCPUs.", "r²SCAN single point (10 atoms, 432 k-points, spin-polarised): 2.0 min on 16 vCPUs (Intel Xeon).", "Together these used 2.2 vCPU-hours."]}}